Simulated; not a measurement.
{"formula": "ZnGaAl4", "space_group": "Cmcm", "property": "relaxed structure and formation energy", "method": {"name": "r²SCAN", "program": "dft", "known_error": "On alloys and other crystals with few anions or none in our tests, it missed measured formation enthalpies by 0.05 eV per atom and volumes by 1.5% on average. Its competing phases and elements may have used any of our builds. Put on one zero, their energies agreed within 0.13 meV per atom in nine of ten, but about one magnetic run in fifty ended in another state."}, "notes": ["A learned potential took the relaxation's first steps, and DFT finished it. No distortion of lower symmetry was looked for, except any that an order of spins or orbitals brings, so the crystal may be unstable against one.", "The hull is built from a list of measured and predicted phases of these elements, in the same method. Most of those were relaxed by a learned potential and then loosely by DFT, which in a few left the potential's cell as it was.", "The states at the Fermi level are averaged over about 0.1 eV.", "A label such as Al1 counts that element's sites, in the structure's order.", "The formation energy is relative to hcp Zn, α-Ga and fcc Al.", "Our list of phases has no other structure of this formula, so none was compared."], "structure": {"cell": {"a": 3.888, "b": 18.832, "c": 5.545}, "sites": [["Zn", "4c", 0, 0.4239, 0.25], ["Ga", "4c", 0, 0.7254, 0.25], ["Al", "4a", 0, 0, 0], ["Al", "4c", 0, 0.5772, 0.25], ["Al", "8f", 0, 0.1534, 0.5036]], "relaxed_in": "r²SCAN", "before_relaxation": {"source": "a calculated one from the Alexandria database", "space_group": "Cmcm", "cell": {"a": 3.989, "b": 18.85, "c": 5.62}, "sites": [["Zn", "4c", 0, 0.4231, 0.25], ["Ga", "4c", 0, 0.7254, 0.25], ["Al", "4a", 0, 0, 0], ["Al", "4c", 0, 0.5748, 0.25], ["Al", "8f", 0, 0.1523, 0.5023]]}}, "values": {"formation_energy_eV_per_atom": 0.09, "energy_above_hull_meV_per_atom": 90, "cohesive_energy_eV_per_atom": 3.02, "band_gap_eV": 0.0, "states_at_fermi_level_per_eV_per_atom": 0.35, "unenhanced_sommerfeld_coefficient_mJ_per_K2_per_mol_of_atoms": 0.83, "density_g_per_cm3": 3.98, "volume_Å3_per_atom": 16.92, "magnetic_order": "none", "dimensions_of_bonding": 3, "is_polar": false, "nearest_neighbours_Å": {"Ga–Al": 2.66, "Al–Al": 2.73, "Zn–Al": 2.77}, "neighbours": {"Zn": "11 Al (2 at 2.77, 8 at 2.79 and 1 at 2.89 Å)", "Ga": "7 Al (2 at 2.66, 4 at 2.76 and 1 at 2.79 Å)", "Al1": "8 Al (2 at 2.77, 4 at 2.80 and 2 at 2.89 Å) and 4 Zn at 2.79 Å [cuboctahedron]", "Al2": "3 Zn (2 at 2.77 and 1 at 2.89 Å), 1 Ga at 2.79 Å and 8 Al at 2.80 Å [cuboctahedron]", "Al3": "3 Ga (1 at 2.66 and 2 at 2.76 Å), 5 Al at 2.73 to 2.89 Å and 2 Zn at 2.79 Å"}, "shortest_distances_of_other_pairs_Å": {"Ga–Ga": 3.51, "Zn–Zn": 3.89, "Zn–Ga": 3.95}, "lowest_mixture_of_other_formulas": [{"formula": "Al", "share_of_atoms": 0.667}, {"formula": "Ga", "share_of_atoms": 0.167}, {"formula": "Zn", "share_of_atoms": 0.167}], "energy_above_that_mixture_meV_per_atom": 90}, "notes_on_the_results": {"notes": ["No moments survive from a start with parallel spins."]}, "run_times": {"relaxation_and_ground_state": ["The learned potential PET-MAD, first guess at the structure, which DFT may not use (12 atoms): 10 s on 4 vCPUs (AMD EPYC).", "r²SCAN single point, 3 runs (12 atoms): from 11 s (48 k-points, spin-polarised) to 19 s (160 k-points, spin-polarised, light settings) on 4 vCPUs (Intel Xeon), summing to 42 s.", "r²SCAN single point (12 atoms, 450 k-points): 11 s on 16 vCPUs (Intel Xeon).", "r²SCAN relaxation, 2 runs (12 atoms, 5 steps): 9 s (240 k-points) and 14 s (450 k-points) on 16 vCPUs (Intel Xeon).", "r²SCAN single point with band energies (12 atoms, 240 k-points, bands at 202 k-points): 13 s on 16 vCPUs (Intel Xeon).", "Together these used 16 vCPU-minutes."]}}